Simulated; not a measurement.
{"formula": "CeAuBr6", "space_group": "C2/m", "property": "magnetic ordering temperature, exchange couplings and magnons", "method": {"name": "r²SCAN+rVV10 fit to collinear orders' energies, with a classical Monte Carlo", "program": "The DFT code and UppASD 6.0.2", "known_error": "On insulators in our tests, it came within a quarter of the measured ordering temperature for 8 of 17, and was mostly too high."}, "notes": ["These values belong to the calculated collinear order, which may well not be the real one, and another order would have others.", "The couplings are from the energies of collinear orders, with the relaxed crystal held. 16 runs were made, in cells of up to 32 atoms. The k-meshes have 18 to 48 points.", "The Curie–Weiss temperature is much rougher than an ordering temperature, and can have the wrong sign where couplings compete.", "A coupling's neighbours are the number of such pairs that an atom of its first site has, on average.", "With the same couplings, quantum spins S would have mean-field and Curie–Weiss temperatures (S + 1)/S times as large as these classical ones.", "The values leave out spin–orbit coupling.", "The remaining notes are on the crystal's structure and ground state.", "r²SCAN leaves the 4f electron of trivalent Ce at the Fermi level, which can make an insulator a metal. A partly filled 4f shell has several states in r²SCAN, and a calculation can end in one that is up to 0.1 eV per atom above the lowest.", "Without a U, the gap in r²SCAN+rVV10 of a compound with moments on an open d shell can be several times too narrow.", "r²SCAN+rVV10 can choose the wrong magnetic order, or give one to a crystal that really has none."], "caution": "Some of these results are doubtful; see the notes after them.", "structure": {"cell": {"a": 6.876, "b": 11.236, "c": 6.899, "beta": 99.72}, "sites": [["Ce", "2a", 0, 0, 0], ["Au", "2c", 0, 0, 0.5], ["Br", "4i", 0.3567, 0, 0.2379], ["Br", "8j", 0.1414, 0.1657, 0.7417]], "relaxed_in": "r²SCAN+rVV10", "starting_structure": "a calculated one from the Alexandria database"}, "values": {"neel_temperature_K": 32, "mean_field_temperature_K": 47, "curie_weiss_temperature_K": -34, "model_keeps_the_order": true, "magnon_bandwidth_meV": 28, "mean_spins_with_what_they_induce_μB": {"Au": 1.0}, "chief_couplings": [{"pair": "Au–Au", "distance_Å": 6.9, "neighbours": 2, "spins": "parallel", "J_meV": 0.88}, {"pair": "Au–Au", "distance_Å": 9.11, "neighbours": 4, "spins": "opposed", "J_meV": -2.63}]}, "ground_state": {"method": "r²SCAN+rVV10", "program": "dft", "energy_above_hull_meV_per_atom": 90, "magnetic_order": "antiferromagnetic"}, "notes_on_the_results": {"notes": ["They are fitted to E = −Σ J e·e over pairs of unit vectors, so a positive J favours parallel spins. There are 5 couplings, out to 9.1 Å, which take in those of longer bonds. Of the couplings, 3 are too small to tell from none, and taken as none. The fit misses the energies by 0.66 meV per spin, where those energies span 12 meV per spin. So large a misfit could hide weak couplings that matter, so the results are rough.", "All of one atom's couplings add up to: Au +12.3 meV. In such a sum each counts as positive where it favours this order. In the model, parallel spins lie 11 meV per spin above this order, with the structure held.", "In the model this order is stable against every small turn, so no spiral, canting or other order lies lower.", "The order's stiffness depends on distant couplings, which stand in for all longer ones, so the Monte Carlo's figure is rough.", "The magnons are from linear spin-wave theory without anisotropy, and long waves travel at 24 km/s in the fastest direction and 4.1 in the slowest. But the long waves depend too much on distant couplings for that to be given as a value.", "The remaining notes are on the crystal's structure and ground state.", "Its Ce comes out tetravalent, with no moment, which is doubtful in a compound without N, O, F or Cl: in our tests Ce was trivalent in all 30 such compounds that had a gap and a measured structure, though most of their formulas ask for that. So the real crystal, if it exists, may have moments on Ce, and then a narrower gap or none, whatever the method's usual error."]}, "run_times": {"this_property": ["r²SCAN+rVV10 single point, 16 runs (spin-polarised): from 9 s (16 atoms, 40 k-points) to 46 s (32 atoms, 24 k-points) on 16 vCPUs, summing to 6.7 min.", "UppASD, classical Heisenberg Monte Carlo temperature scan with the model's ground state and spin waves (2 spins and 6 couplings per cell, supercells of some thousands of spins): 34 s on 16 vCPUs (AMD EPYC).", "Together these used 1.9 vCPU-hours."]}}